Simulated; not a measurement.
{"material": "amorphous Ta₃₉Al₃₇Zr₂₄ oxide", "nominal_atomic_percent": {"Al": 12.29, "O": 66.78, "Ta": 12.96, "Zr": 7.97}, "how_its_cells_were_made": "The learned potential PET-MAD-S 1.6 cooled 6 melts of about 101 atoms (starting temperature 3900 to 4400 K) at 87 to 98 K/ps, with its pressure corrected to DFT's, to 45% of their starting temperature, and then to 300 K in a few ps. VASP, in r²SCAN+rVV10 without spin, then relaxed each glass's atoms and volume at 0 K. Springs kept the hot anions from pairing. So fast a quench leaves more disorder than a real glass has, and the composition may really crystallise or unmix.", "cells": 6, "density": {"method": "The volume that VASP's r²SCAN+rVV10 gave after the learned potential's quench.", "known_error": "It was 4% from the measured density (root mean square) in 45 oxide glasses and dense films.", "g_per_cm3": 5.94}, "thermal_conductivity": {"method": "Calculated by the harmonic theory of Allen and Feldman, in r²SCAN+rVV10 without spin, by our plane-wave PAW DFT code. That relaxed each cell's atoms again at its volume, to 0.003 eV/Å, and found its force constants by perturbation theory, at 500 eV and Γ. They were interpolated to 4×4×4 wavevectors, with the long-ranged forces of the Born charges. A mode's diffusivity sums its couplings to the others by the heat flux, and we gave that sum's delta function a Gaussian's standard deviation of 1.2 to 1.3 meV, which is four spacings of the lower half of the modes. The modes have Bose–Einstein statistics, and the structure is frozen at every temperature. Anharmonicity, the long free paths of sound waves, any electrons' heat and a film's interfaces are left out.", "known_error": "It usually reads low, and it failed its check on films. For about 55 bulk oxide glasses at room temperature, it gave a median 0.8 of the measured value, and 0.65 to 1.1 for eight in ten. About a quarter of those were measured as diffusivities, which we multiplied by our own heat capacities. For 19 oxide and nitride films the median was 0.8 too, but that range was 0.5 to 1.6, and it predicted the changes between one laboratory's films no better than assuming none. In–Zn and In–Ga–Zn oxides read 0.45 to 0.75, and no oxide of Hf or Zr could be checked. Other temperatures are nearly unchecked, and the cold values can be much lower still, as Si₃N₄'s was at 100 K.", "numerical_tests": "In tests on three to fourteen oxide cells each, other k-points, a higher cutoff or HSE06 moved the value at 300 K by under 2%. Twice the atoms moved Al₂O₃'s by 2%, and SiO₂'s by −1 ± 8%. VASP's force constants, with our own sum, agreed within 3% in two cells.", "cautions": ["Some of these results are doubtful; see the notes after them."], "at_300_k_w_per_m_k": 0.825, "its_standard_error_over_the_cells": 0.02, "by_cell_at_300_k_w_per_m_k": {"1": 0.857, "2": 0.812, "3": 0.783, "4": 0.764, "5": 0.87, "6": 0.863}, "thermal_diffusivity_at_300_k_mm2_per_s": 0.35, "by_temperature_w_per_m_k": {"100 K": 0.379, "150 K": 0.54, "200 K": 0.664, "250 K": 0.756, "300 K": 0.825, "400 K": 0.915, "500 K": 0.967, "600 K": 1.0}, "notes_on_the_results": {"cautions": ["In cell 5, some interpolated modes away from Γ are imaginary, and are left out.", "In cell 5, halving or doubling the Gaussian changes the value at 100 K by 10%."]}}, "minimum_thermal_conductivity": {"method": "Cahill and Pohl's formula, for comparison, with the speeds of sound from Voigt's averages of VASP's r²SCAN+rVV10 elastic constants. For those a learned potential proposed how the ions follow a strain.", "known_error": "For about 75 oxides and nitrides, the value at 300 K was a median 1.0 times the measured one, and 0.7 to 1.6 for eight in ten. Such cells' Young's moduli average about a fifth under the measured ones, so the speeds are probably a tenth low.", "longitudinal_and_transverse_speeds_km_per_s": [5.13, 2.77], "at_300_k_w_per_m_k": 0.98, "at_high_temperature_w_per_m_k": 1.1}, "thermodynamics": {"method": "Our harmonic sums over the same r²SCAN+rVV10 modes of our DFT code, at constant volume.", "known_error": "They weren't checked against measurements. They leave out anharmonicity, expansion, the glass transition and the configurational entropy.", "heat_capacity_j_per_g_k": {"100 K": 0.15, "150 K": 0.234, "200 K": 0.302, "250 K": 0.356, "300 K": 0.396, "400 K": 0.451, "500 K": 0.483, "600 K": 0.503}, "vibrational_entropy_at_300_k_j_per_k_and_mole_of_atoms": 17.6, "zero_point_energy_mev_per_atom": 77.3}, "vibrations": {"method": "Our sums over the same harmonic r²SCAN+rVV10 modes and Allen–Feldman diffusivities of our DFT code, with the cells pooled. A participation ratio is 1 where all atoms share a mode's energy equally.", "known_error": "They weren't checked against measurements. In four cells of various glasses, VASP's wavenumbers agreed within about 5 cm⁻¹ (root mean square). So small a cell describes the lowest band poorly, and overstates a localised mode's participation ratio.", "columns": ["per cent of the modes", "their mean diffusivity in mm²/s", "per cent of the conductivity at 300 K", "their mean participation ratio at Γ", "per cent of the infrared intensity at Γ, by the Born charges of every cell"], "by_wavenumber_per_cm": {"0 to 100": [7.3, 0.61, 17.8, 0.21, 0.7], "100 to 200": [15.3, 0.384, 22.6, 0.32, 3.7], "200 to 300": [16.0, 0.349, 19.9, 0.41, 11.4], "300 to 400": [13.8, 0.316, 14.0, 0.39, 14.4], "400 to 500": [13.0, 0.274, 9.9, 0.35, 16.2], "500 to 600": [10.7, 0.259, 6.5, 0.29, 17.4], "600 to 700": [8.4, 0.269, 4.3, 0.26, 15.5], "700 to 800": [6.5, 0.312, 3.1, 0.22, 11.2], "800 to 900": [5.2, 0.247, 1.5, 0.17, 5.3], "900 to 1000": [3.4, 0.171, 0.5, 0.09, 3.9], "1000 to 1100": [0.3, 0.035, 0.0, 0.03, 0.3]}}, "dielectric_response": {"method": "Perturbation theory in r²SCAN+rVV10 by our DFT code, on a shifted 2×2×2 mesh, with the ions' part from the harmonic modes at Γ. One soft mode can dominate that part in a cell, so these are medians over every cell.", "known_error": "These weren't themselves checked against measurements. In 356 oxide cells both constants were a median 2% above those of a method in VASP, whose static constant erred by about 25% against measured oxides. That one was 1.6 to 1.8 times too high for five of nine films with much La or Zr, and only 0.4 to 0.6 of the four highest measured constants, those of Nb₂O₅, SrTa₂O₆, LaLuO₃ and a bismuth borate.", "electronic_dielectric_constant": 3.93, "static_dielectric_constant": 15.3, "mean_born_charges_e": {"Al": 3.12, "O": -2.26, "Ta": 5.61, "Zr": 4.98}}, "run_times": ["r²SCAN+rVV10 relaxation, perturbation theory with a field and Allen–Feldman sums in our DFT code, 6 runs (96 to 103 atoms): 454 to 639 s each on 16 vCPUs (AMD EPYC)."]}